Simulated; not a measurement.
{"formula": "Ba2(OH)2IBr", "space_group": "P3m1", "property": "effective masses", "method": {"name": "r²SCAN without spin–orbit coupling or phonons, as the bare bands' conductivity masses, averaged over each edge's carriers at 300 K", "program": "The DFT code and BoltzTraP2 26.3.1", "known_error": "In our tests against HSE06 with spin–orbit coupling, r²SCAN's mean masses were 8% off for the electrons of 12 semiconductors and 13% off for the holes of nine, which were mostly too light."}, "notes": ["A carrier's mass is the harmonic mean over directions.", "The distance to the next band is the least at one k-point, among the states within 0.1 eV of the edge.", "Spin–orbit coupling on its heavy atoms can change the masses markedly.", "Values are capped at 50 mₑ. A heavier mass is only rough, and the interpolation's noise can make it far too light.", "The remaining notes are on the crystal's structure and ground state.", "The gap in r²SCAN is typically 20 to 30% too narrow, by our tests.", "With spin–orbit coupling a gap in r²SCAN is usually too narrow, so it needn't be nearer the real one than the gap without."], "values": {"electron_mass_mₑ": 0.42, "electron_masses_by_direction_mₑ": {"in the ab plane": 0.43, "along c": 0.4}, "electron_density_of_states_mass_mₑ": 0.41, "effective_density_of_conduction_states_at_300_K_per_cm3": 6.6e+18, "conduction_bottom_at": "Γ", "distance_to_the_next_conduction_band_eV": 0.62, "hole_mass_mₑ": 2.1, "hole_masses_by_direction_mₑ": {"in the ab plane": 1.4, "along c": "over 50"}, "hole_density_of_states_mass_mₑ": 4.8, "effective_density_of_valence_states_at_300_K_per_cm3": 2.6e+20, "valence_top_at": "A", "distance_to_the_next_valence_band_eV": 0.0}, "structure": {"cell": {"a": 4.507, "c": 11.448}, "sites": [["Ba", "1a", 0, 0, 0], ["Ba", "1b", "1/3", "2/3", 0.4772], ["O", "1c", "2/3", "1/3", 0.4219], ["O", "1c", "2/3", "1/3", 0.9444], ["H", "1c", "2/3", "1/3", 0.3374], ["H", "1c", "2/3", "1/3", 0.8599], ["I", "1a", 0, 0, 0.6893], ["Br", "1b", "1/3", "2/3", 0.1862]], "relaxed_in": "r²SCAN", "starting_structure": "a calculated one from the Open Quantum Materials Database"}, "ground_state": {"method": "r²SCAN", "program": "dft", "energy_above_hull_meV_per_atom": 29, "magnetic_order": "none"}, "notes_on_the_results": {"notes": ["The valence band comes within 0.02 eV of its top at Γ too.", "Holes, whose edge lies at A: 1.42 mₑ in the ab plane and 9200 along c, with a harmonic mean of 2.13. Their band comes within 0.02 eV of that edge at Γ, where the gap counts as direct. Their density-of-states mass, with all bands and valleys, is 4.75 mₑ. Two bands meet at the edge, to within 5 meV."]}, "run_times": {"this_property": ["r²SCAN single point with band energies, 5 runs (8 atoms, 50 k-points): from 7 s (bands at 22 k-points) to 37 s (bands at 85 k-points) on 4 vCPUs (Intel Xeon), summing to 1.8 min.", "r²SCAN single point with band energies, 2 runs (8 atoms, 50 k-points, bands at 320 k-points): 11 to 19 s each on 16 vCPUs (Intel Xeon).", "BoltzTraP2, band interpolation and Boltzmann transport (8 atoms, 3 bands, 226 irreducible k-points): 8 s on 4 vCPUs (AMD EPYC).", "Together these used 16 vCPU-minutes."]}}